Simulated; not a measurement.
{"material": "monolayer arsenene on Cr(100)", "family": "contacts to monolayer semiconductors", "design": {"channel": "arsenene", "contact": "Cr", "face": "(100)"}, "system": "monolayer arsenene on Cr(100)", "channel": "arsenene", "contact": "Cr", "contact_structure": "bcc", "contact_face": "(100)", "method": "One unstrained sheet on a slab of the contact, relaxed in r²SCAN+rVV10 by our DFT code, with 0.1 eV of Gaussian smearing, from a structure that the learned potential PET-MAD had chosen and relaxed. The free sheet's HSE06 band edges, with spin–orbit shifts from r²SCAN in VASP, are placed by the electrostatic potential at the sheet's innermost atoms. The values are the cells' weighted mean.", "check_against_measurements": {"summary": "Against published spectra of 18 monolayers on clean conductors (such as those of Bruix et al.), hole barriers were 0.20 eV off (root mean square, and 0.64 at worst), and the change from one channel to another 0.13 eV off, while three monolayer transistors' electron barriers (Xing et al. and Liu et al.) were 0.16 to 0.63 eV under the calculated ones. The change from one contact to another is much less sure: in those spectra it was 0.23 eV off, no better than predicting no change (0.20), and in devices, mostly of thicker flakes that were calculated as one sheet, it was 0.34 eV off against 0.42, a gain that rests on one laboratory's series, with only 5 of 14 large calculated changes measured at half their size or more. One more measured contact gave no result, as its relaxation didn't settle. A later comparison, with one spectrum each of MoSSe, WSSe, PtTe₂, phosphorene, arsenene and PbI₂ (such as that of Sakano et al.), was worse: their hole barriers were 0.38 eV off (0.73 for phosphorene), and a change of channel 0.41 eV, against 0.73 for predicting none. Beyond those, only the dichalcogenides of Mo and W, PtSe₂, InSe and GaSe were compared. The other properties, the metallic compounds and most of the other contacts weren't.", "properties": {"electron barrier": {"bar": "missed, with an error of 0.23 eV in a change of contact in spectra, against 0.20 for predicting no change, though it met the bar in devices and, over all the spectra, for a change of channel", "least_change_taken_as_resolved": "0.45 eV"}, "hole barrier": {"bar": "missed, with an error of 0.23 eV in a change of contact in spectra, against 0.20 for predicting no change, though it met the bar in devices and, over all the spectra, for a change of channel", "least_change_taken_as_resolved": "0.45 eV"}}, "failed": {"a barrier's change between two contacts, against spectra": "an error in a change of 0.23 eV, against a bar of 0.40 and 0.20 for predicting no change, though it beat that against devices"}}, "limits": "This is an ideal, clean and static contact to an undoped sheet, unlike a metal that is evaporated straight onto one. The free sheet's edges are moved rigidly, which leaves out the contact's screening of the gap and the mixing of their states. Barriers read from transistors can be far lower. Only pure Fe, Co and Ni have spin, and no charge density wave is looked for, though a contact's free top layer can relax into one. The sheet can shift one thin slab's work function by up to about 0.3 eV.", "caution": "Some of these results are doubtful; see the notes after them.", "definitions": "The electron barrier is the sheet's conduction edge less the Fermi level, and the hole barrier the Fermi level less its valence edge. The spacing is between the two facing planes of atoms. The work of separation parts the two without letting either relax.", "free_sheet": {"structure": "buckled honeycomb", "lattice_A": [3.559, 3.559], "ionisation_energy_eV": 5.683, "electron_affinity_eV": 3.578}, "values": {"electron_barrier_eV": 1.262, "hole_barrier_eV": 0.843, "work_function_of_slab_underside_eV": 4.148, "vacuum_level_change_on_adding_sheet_eV": 0.553, "rigid_work_of_separation_J_per_m2": 4.71, "spacing_between_outer_planes_A": 1.764}, "cells": [{"contact_thickness": "6 planes", "contact_strains": [0.017, -0.0153], "area_A2": 175.55, "weight": 0.5, "values": {"electron_barrier_eV": 1.237, "hole_barrier_eV": 0.868, "work_function_of_slab_underside_eV": 4.126, "vacuum_level_change_on_adding_sheet_eV": 0.535, "rigid_work_of_separation_J_per_m2": 4.562, "spacing_between_outer_planes_A": 1.806}, "largest_force_eV_per_A": 0.028, "structure_from_learned_potential": {"cell_A": [[-3.559, 12.33, 0.0], [-14.238, 0.0, 0.0], [0.0, 0.0, 24.879]], "symbols": ["As", "As", "As", "As", "As", "As", "As", "As", "As", "As", "As", "As", "As", "As", "As", "As", "As", "As", "As", "As", "As", "As", "As", "As", "As", "As", "As", "As", "As", "As", "As", "As", "Cr", "Cr", "Cr", "Cr", "Cr", "Cr", "Cr", "Cr", "Cr", "Cr", "Cr", "Cr", "Cr", "Cr", "Cr", "Cr", "Cr", "Cr", "Cr", "Cr", "Cr", "Cr", "Cr", "Cr", "Cr", "Cr", "Cr", "Cr", "Cr", "Cr", "Cr", "Cr", "Cr", "Cr", "Cr", "Cr", "Cr", "Cr", "Cr", "Cr", "Cr", "Cr", "Cr", "Cr", "Cr", "Cr", "Cr", "Cr", "Cr", "Cr", "Cr", "Cr", "Cr", "Cr", "Cr", "Cr", "Cr", "Cr", "Cr", "Cr", "Cr", "Cr", "Cr", "Cr", "Cr", "Cr", "Cr", "Cr", "Cr", "Cr", "Cr", "Cr", "Cr", "Cr", "Cr", "Cr", "Cr", "Cr", "Cr", "Cr", "Cr", "Cr", "Cr", "Cr", "Cr", "Cr", "Cr", "Cr", "Cr", "Cr", "Cr", "Cr", "Cr", "Cr", "Cr", "Cr", "Cr", "Cr", "Cr", "Cr", "Cr", "Cr", "Cr", "Cr", "Cr", "Cr", "Cr", "Cr", "Cr", "Cr", "Cr", "Cr", "Cr", "Cr", "Cr", "Cr", "Cr", "Cr", "Cr", "Cr", "Cr", "Cr", "Cr", "Cr", "Cr", "Cr", "Cr", "Cr", "Cr", "Cr", "Cr", "Cr"], "positions_A": [[-22.395, 8.879, 15.338], [-20.201, 10.115, 17.879], [-24.872, 12.482, 15.197], [-22.39, 12.75, 17.846], [-26.254, 15.853, 15.96], [-24.505, 15.427, 17.698], [-27.703, 18.892, 16.151], [-25.903, 21.308, 17.816], [-18.713, 9.08, 16.12], [-16.91, 10.098, 17.632], [-20.65, 11.97, 16.342], [-18.946, 13.353, 17.534], [-22.806, 14.544, 16.109], [-20.708, 15.677, 16.64], [-24.156, 18.075, 15.246], [-22.548, 19.106, 16.86], [-15.148, 9.921, 15.933], [-12.969, 10.688, 16.729], [-17.096, 12.131, 16.328], [-15.322, 13.394, 17.431], [-18.842, 13.973, 15.126], [-18.323, 16.914, 15.226], [-21.226, 17.57, 15.242], [-19.079, 19.777, 16.094], [-11.41, 9.257, 15.418], [-9.631, 10.905, 17.227], [-13.902, 12.88, 15.26], [-11.794, 13.633, 17.123], [-15.658, 15.246, 15.799], [-14.1, 16.725, 16.992], [-16.737, 19.306, 15.79], [-15.215, 19.806, 17.592], [0.119, -0.035, 13.868], [-1.76, 6.23, 13.909], [-2.28, 3.325, 13.987], [-2.764, 0.479, 13.883], [-4.137, 9.573, 13.783], [-4.591, 6.873, 13.941], [-5.072, 4.004, 13.885], [-5.483, 1.267, 13.868], [-6.84, 10.224, 13.857], [-7.32, 7.317, 13.764], [-7.829, 4.408, 13.827], [-8.472, 1.734, 14.1], [-9.578, 10.582, 14.29], [-9.96, 7.842, 13.959], [-10.514, 5.092, 14.005], [-11.071, 2.21, 13.74], [-12.378, 11.2, 14.064], [-12.788, 8.331, 13.766], [-13.146, 5.632, 13.801], [-13.673, 2.863, 13.898], [-15.206, 11.498, 13.863], [-15.544, 8.812, 13.813], [-16.698, 10.594, 12.506], [-14.884, 4.486, 12.57], [-1.125, 1.689, 12.519], [-5.172, 11.238, 12.571], [-2.933, 7.85, 12.545], [-3.413, 5.047, 12.566], [-3.867, 2.238, 12.576], [-7.954, 11.767, 12.634], [-5.663, 8.444, 12.56], [-6.136, 5.606, 12.543], [-6.647, 2.811, 12.588], [-7.138, 0.02, 12.603], [-8.422, 9.002, 12.553], [-8.911, 6.146, 12.588], [-9.397, 3.357, 12.568], [-9.884, 0.519, 12.562], [-11.152, 9.554, 12.626], [-11.609, 6.735, 12.55], [-12.111, 3.959, 12.527], [-12.632, 1.096, 12.525], [-13.927, 10.061, 12.568], [-14.391, 7.271, 12.489], [-15.532, 8.967, 11.064], [-13.752, 2.802, 11.064], [0.0, 0.0, 11.064], [-4.045, 9.528, 11.064], [-1.78, 6.165, 11.064], [-2.265, 3.363, 11.064], [-2.75, 0.56, 11.064], [-6.795, 10.088, 11.064], [-4.53, 6.726, 11.064], [-5.016, 3.923, 11.064], [-5.501, 1.121, 11.064], [-9.546, 10.649, 11.064], [-7.281, 7.286, 11.064], [-7.766, 4.484, 11.064], [-8.251, 1.681, 11.064], [-12.296, 11.209, 11.064], [-10.031, 7.846, 11.064], [-10.516, 5.044, 11.064], [-11.002, 2.242, 11.064], [-15.047, 11.77, 11.064], [-12.782, 8.407, 11.064], [-13.267, 5.605, 11.064], [-14.4, 7.286, 9.722], [-12.62, 1.121, 9.722], [-16.664, 10.649, 9.722], [-2.912, 7.846, 9.722], [-14.885, 4.484, 9.722], [-1.132, 1.681, 9.722], [-5.177, 11.209, 9.722], [-5.663, 8.407, 9.722], [-3.398, 5.044, 9.722], [-3.883, 2.242, 9.722], [-7.928, 11.77, 9.722], [-8.413, 8.967, 9.722], [-6.148, 5.605, 9.722], [-6.634, 2.802, 9.722], [-7.119, 0.0, 9.722], [-11.164, 9.528, 9.722], [-8.898, 6.165, 9.722], [-9.384, 3.363, 9.722], [-9.869, 0.56, 9.722], [-13.914, 10.088, 9.722], [-11.649, 6.726, 9.722], [-12.134, 3.923, 9.722], [-13.267, 5.605, 8.164], [-15.047, 11.77, 8.164], [-15.532, 8.967, 8.164], [-1.78, 6.165, 8.164], [-13.752, 2.802, 8.164], [0.0, 0.0, 8.164], [-4.045, 9.528, 8.164], [-4.53, 6.726, 8.164], [-2.265, 3.363, 8.164], [-2.75, 0.56, 8.164], [-6.795, 10.088, 8.164], [-7.281, 7.286, 8.164], [-5.016, 3.923, 8.164], [-5.501, 1.121, 8.164], [-9.546, 10.649, 8.164], [-10.031, 7.846, 8.164], [-7.766, 4.484, 8.164], [-8.251, 1.681, 8.164], [-12.296, 11.209, 8.164], [-12.782, 8.407, 8.164], [-10.516, 5.044, 8.164], [-11.002, 2.242, 8.164], [-12.134, 3.923, 7.0], [-13.914, 10.088, 7.0], [-14.4, 7.286, 7.0], [-14.885, 4.484, 7.0], [-12.62, 1.121, 7.0], [-16.664, 10.649, 7.0], [-2.912, 7.846, 7.0], [-3.398, 5.044, 7.0], [-1.132, 1.681, 7.0], [-5.177, 11.209, 7.0], [-5.663, 8.407, 7.0], [-6.148, 5.605, 7.0], [-3.883, 2.242, 7.0], [-7.928, 11.77, 7.0], [-8.413, 8.967, 7.0], [-8.898, 6.165, 7.0], [-6.634, 2.802, 7.0], [-7.119, 0.0, 7.0], [-11.164, 9.528, 7.0], [-11.649, 6.726, 7.0], [-9.384, 3.363, 7.0], [-9.869, 0.56, 7.0]]}, "structure_after_dft": {"cell_A": [[-3.559, 12.33, 0.0], [-14.238, 0.0, 0.0], [0.0, 0.0, 24.879]], "symbols": ["As", "As", "As", "As", "As", "As", "As", "As", "As", "As", "As", "As", "As", "As", "As", "As", "As", "As", "As", "As", "As", "As", "As", "As", "As", "As", "As", "As", "As", "As", "As", "As", "Cr", "Cr", "Cr", "Cr", "Cr", "Cr", "Cr", "Cr", "Cr", "Cr", "Cr", "Cr", "Cr", "Cr", "Cr", "Cr", "Cr", "Cr", "Cr", "Cr", "Cr", "Cr", "Cr", "Cr", "Cr", "Cr", "Cr", "Cr", "Cr", "Cr", "Cr", "Cr", "Cr", "Cr", "Cr", "Cr", "Cr", "Cr", "Cr", "Cr", "Cr", "Cr", "Cr", "Cr", "Cr", "Cr", "Cr", "Cr", "Cr", "Cr", "Cr", "Cr", "Cr", "Cr", "Cr", "Cr", "Cr", "Cr", "Cr", "Cr", "Cr", "Cr", "Cr", "Cr", "Cr", "Cr", "Cr", "Cr", "Cr", "Cr", "Cr", "Cr", "Cr", "Cr", "Cr", "Cr", "Cr", "Cr", "Cr", "Cr", "Cr", "Cr", "Cr", "Cr", "Cr", "Cr", "Cr", "Cr", "Cr", "Cr", "Cr", "Cr", "Cr", "Cr", "Cr", "Cr", "Cr", "Cr", "Cr", "Cr", "Cr", "Cr", "Cr", "Cr", "Cr", "Cr", "Cr", "Cr", "Cr", "Cr", "Cr", "Cr", "Cr", "Cr", "Cr", "Cr", "Cr", "Cr", "Cr", "Cr", "Cr", "Cr", "Cr", "Cr", "Cr", "Cr", "Cr", "Cr", "Cr", "Cr", "Cr", "Cr"], "positions_A": [[-22.429, 8.951, 15.25], [-20.243, 10.123, 17.964], [-24.725, 12.369, 15.267], [-22.28, 12.962, 17.977], [-26.226, 15.786, 15.905], [-24.409, 15.519, 17.586], [-27.601, 18.807, 16.091], [-26.048, 21.481, 17.748], [-18.732, 9.099, 16.246], [-16.809, 10.07, 17.569], [-20.595, 12.022, 16.498], [-18.851, 13.423, 17.568], [-22.771, 14.635, 15.968], [-20.633, 15.682, 16.554], [-24.104, 18.11, 15.225], [-22.471, 19.092, 16.915], [-15.003, 10.059, 15.785], [-12.742, 10.611, 16.675], [-17.032, 12.149, 16.305], [-15.177, 13.4, 17.31], [-18.84, 13.969, 15.109], [-18.26, 16.928, 15.356], [-21.184, 17.59, 15.237], [-19.16, 19.746, 15.973], [-11.279, 9.337, 15.268], [-9.584, 11.159, 18.016], [-13.78, 12.929, 15.191], [-11.743, 13.718, 17.143], [-15.653, 15.333, 15.689], [-14.463, 16.901, 17.154], [-16.777, 19.35, 15.73], [-15.338, 19.165, 17.649], [0.126, -0.04, 13.842], [-1.749, 6.164, 13.862], [-2.269, 3.323, 13.945], [-2.684, 0.325, 13.938], [-4.309, 9.634, 13.846], [-4.49, 6.855, 13.871], [-5.022, 3.981, 13.904], [-5.437, 1.204, 13.844], [-6.85, 10.339, 13.89], [-7.277, 7.34, 13.744], [-7.786, 4.444, 13.823], [-8.306, 1.664, 14.007], [-9.55, 10.586, 13.886], [-9.985, 7.831, 13.925], [-10.534, 4.998, 13.975], [-11.031, 2.237, 13.706], [-12.324, 11.212, 14.078], [-12.78, 8.347, 13.75], [-13.214, 5.618, 13.755], [-13.704, 2.851, 13.859], [-15.125, 11.565, 13.795], [-15.552, 8.808, 13.823], [-16.699, 10.588, 12.529], [-14.881, 4.471, 12.558], [-1.129, 1.675, 12.517], [-5.149, 11.248, 12.503], [-2.92, 7.846, 12.523], [-3.408, 5.047, 12.551], [-3.86, 2.258, 12.553], [-7.938, 11.772, 12.516], [-5.648, 8.444, 12.509], [-6.137, 5.613, 12.545], [-6.633, 2.82, 12.565], [-7.126, 0.02, 12.596], [-8.407, 8.982, 12.516], [-8.906, 6.147, 12.562], [-9.387, 3.359, 12.552], [-9.868, 0.537, 12.54], [-11.152, 9.532, 12.564], [-11.616, 6.725, 12.541], [-12.11, 3.97, 12.529], [-12.627, 1.105, 12.502], [-13.922, 10.068, 12.551], [-14.393, 7.276, 12.498], [-15.532, 8.967, 11.064], [-13.752, 2.802, 11.064], [0.0, 0.0, 11.064], [-4.045, 9.528, 11.064], [-1.78, 6.165, 11.064], [-2.265, 3.363, 11.064], [-2.75, 0.56, 11.064], [-6.795, 10.088, 11.064], [-4.53, 6.726, 11.064], [-5.016, 3.923, 11.064], [-5.501, 1.121, 11.064], [-9.546, 10.649, 11.064], [-7.281, 7.286, 11.064], [-7.766, 4.484, 11.064], [-8.251, 1.681, 11.064], [-12.296, 11.209, 11.064], [-10.031, 7.846, 11.064], [-10.516, 5.044, 11.064], [-11.002, 2.242, 11.064], [-15.047, 11.77, 11.064], [-12.782, 8.407, 11.064], [-13.267, 5.605, 11.064], [-14.4, 7.286, 9.733], [-12.62, 1.121, 9.733], [-16.664, 10.649, 9.733], [-2.912, 7.846, 9.733], [-14.885, 4.484, 9.733], [-1.132, 1.681, 9.733], [-5.177, 11.209, 9.733], [-5.663, 8.407, 9.733], [-3.398, 5.044, 9.733], [-3.883, 2.242, 9.733], [-7.928, 11.77, 9.733], [-8.413, 8.967, 9.733], [-6.148, 5.605, 9.733], [-6.634, 2.802, 9.733], [-7.119, 0.0, 9.733], [-11.164, 9.528, 9.733], [-8.898, 6.165, 9.733], [-9.384, 3.363, 9.733], [-9.869, 0.56, 9.733], [-13.914, 10.088, 9.733], [-11.649, 6.726, 9.733], [-12.134, 3.923, 9.733], [-13.267, 5.605, 8.228], [-15.047, 11.77, 8.228], [-15.532, 8.967, 8.228], [-1.78, 6.165, 8.228], [-13.752, 2.802, 8.228], [0.0, 0.0, 8.228], [-4.045, 9.528, 8.228], [-4.53, 6.726, 8.228], [-2.265, 3.363, 8.228], [-2.75, 0.56, 8.228], [-6.795, 10.088, 8.228], [-7.281, 7.286, 8.228], [-5.016, 3.923, 8.228], [-5.501, 1.121, 8.228], [-9.546, 10.649, 8.228], [-10.031, 7.846, 8.228], [-7.766, 4.484, 8.228], [-8.251, 1.681, 8.228], [-12.296, 11.209, 8.228], [-12.782, 8.407, 8.228], [-10.516, 5.044, 8.228], [-11.002, 2.242, 8.228], [-12.134, 3.923, 6.999], [-13.914, 10.088, 6.999], [-14.4, 7.286, 6.999], [-14.885, 4.484, 6.999], [-12.62, 1.121, 6.999], [-16.664, 10.649, 6.999], [-2.912, 7.846, 6.999], [-3.398, 5.044, 6.999], [-1.132, 1.681, 6.999], [-5.177, 11.209, 6.999], [-5.663, 8.407, 6.999], [-6.148, 5.605, 6.999], [-3.883, 2.242, 6.999], [-7.928, 11.77, 6.999], [-8.413, 8.967, 6.999], [-8.898, 6.165, 6.999], [-6.634, 2.802, 6.999], [-7.119, 0.0, 6.999], [-11.164, 9.528, 6.999], [-11.649, 6.726, 6.999], [-9.384, 3.363, 6.999], [-9.869, 0.56, 6.999]]}}, {"contact_thickness": "7 planes", "contact_strains": [0.017, -0.0153], "area_A2": 175.55, "weight": 0.5, "values": {"electron_barrier_eV": 1.286, "hole_barrier_eV": 0.818, "work_function_of_slab_underside_eV": 4.169, "vacuum_level_change_on_adding_sheet_eV": 0.572, "rigid_work_of_separation_J_per_m2": 4.859, "spacing_between_outer_planes_A": 1.723}, "largest_force_eV_per_A": 0.078, "structure_from_learned_potential": {"cell_A": [[-3.559, 12.33, 0.0], [-14.238, 0.0, 0.0], [0.0, 0.0, 26.291]], "symbols": ["As", "As", "As", "As", "As", "As", "As", "As", "As", "As", "As", "As", "As", "As", "As", "As", "As", "As", "As", "As", "As", "As", "As", "As", "As", "As", "As", "As", "As", "As", "As", "As", "Cr", "Cr", "Cr", "Cr", "Cr", "Cr", "Cr", "Cr", "Cr", "Cr", "Cr", "Cr", "Cr", "Cr", "Cr", "Cr", "Cr", "Cr", "Cr", "Cr", "Cr", "Cr", "Cr", "Cr", "Cr", "Cr", "Cr", "Cr", "Cr", "Cr", "Cr", "Cr", "Cr", "Cr", "Cr", "Cr", "Cr", "Cr", "Cr", "Cr", "Cr", "Cr", "Cr", "Cr", "Cr", "Cr", "Cr", "Cr", "Cr", "Cr", "Cr", "Cr", "Cr", "Cr", "Cr", "Cr", "Cr", "Cr", "Cr", "Cr", "Cr", "Cr", "Cr", "Cr", "Cr", "Cr", "Cr", "Cr", "Cr", "Cr", "Cr", "Cr", "Cr", "Cr", "Cr", "Cr", "Cr", "Cr", "Cr", "Cr", "Cr", "Cr", "Cr", "Cr", "Cr", "Cr", "Cr", "Cr", "Cr", "Cr", "Cr", "Cr", "Cr", "Cr", "Cr", "Cr", "Cr", "Cr", "Cr", "Cr", "Cr", "Cr", "Cr", "Cr", "Cr", "Cr", "Cr", "Cr", "Cr", "Cr", "Cr", "Cr", "Cr", "Cr", "Cr", "Cr", "Cr", "Cr", "Cr", "Cr", "Cr", "Cr", "Cr", "Cr", "Cr", "Cr", "Cr", "Cr", "Cr", "Cr", "Cr", "Cr", "Cr", "Cr", "Cr", "Cr", "Cr", "Cr", "Cr", "Cr", "Cr", "Cr", "Cr", "Cr", "Cr", "Cr", "Cr", "Cr", "Cr", "Cr", "Cr", "Cr", "Cr", "Cr"], "positions_A": [[-18.693, 9.482, 17.52], [-16.978, 10.367, 19.176], [-20.871, 12.322, 17.687], [-18.981, 13.462, 18.944], [-23.163, 14.896, 17.447], [-20.985, 16.408, 17.368], [-23.969, 17.907, 16.52], [-22.458, 19.527, 18.274], [-15.265, 9.576, 17.591], [-13.176, 10.826, 18.1], [-17.101, 12.322, 17.785], [-15.38, 13.574, 18.978], [-18.935, 14.076, 16.558], [-18.029, 16.786, 17.02], [-20.348, 18.916, 17.467], [-18.567, 19.838, 18.957], [-11.416, 9.185, 16.773], [-10.138, 12.077, 19.242], [-13.934, 12.892, 16.816], [-11.865, 13.793, 18.916], [-15.642, 15.363, 17.264], [-14.055, 16.665, 18.632], [-16.84, 19.366, 17.325], [-15.185, 19.932, 19.011], [-8.404, 9.084, 16.686], [-6.594, 10.074, 18.482], [-10.478, 12.264, 16.769], [-8.143, 13.48, 19.291], [-12.221, 15.919, 17.176], [-10.553, 15.841, 19.046], [-13.706, 18.8, 17.442], [-11.433, 19.465, 17.993], [0.1, 0.044, 15.336], [-1.868, 6.034, 15.256], [-2.203, 3.392, 15.285], [-2.831, 0.521, 15.307], [-4.137, 9.615, 15.195], [-4.452, 6.906, 15.436], [-4.821, 3.921, 15.433], [-5.58, 1.282, 15.344], [-6.683, 10.228, 15.489], [-7.344, 7.31, 15.363], [-7.77, 4.415, 15.174], [-8.414, 1.601, 15.78], [-9.614, 10.612, 15.282], [-10.156, 7.823, 15.281], [-10.517, 5.063, 15.304], [-11.02, 2.247, 15.202], [-12.362, 11.165, 15.509], [-12.926, 8.299, 15.237], [-13.294, 5.631, 15.324], [-13.664, 2.871, 15.328], [-15.175, 11.66, 15.218], [-15.602, 8.989, 15.238], [-16.688, 10.624, 13.924], [-14.882, 4.472, 13.94], [-1.109, 1.669, 13.904], [-5.186, 11.233, 13.999], [-2.923, 7.853, 13.945], [-3.393, 5.069, 13.943], [-3.87, 2.251, 13.978], [-7.936, 11.774, 13.996], [-5.672, 8.424, 14.048], [-6.122, 5.618, 13.958], [-6.642, 2.784, 13.997], [-7.132, 0.01, 13.999], [-8.412, 8.954, 13.956], [-8.904, 6.147, 13.975], [-9.404, 3.34, 13.962], [-9.862, 0.53, 14.01], [-11.196, 9.529, 13.961], [-11.651, 6.728, 13.944], [-12.119, 3.96, 13.939], [-12.603, 1.097, 13.95], [-13.962, 10.059, 14.009], [-14.456, 7.249, 13.946], [-15.532, 8.967, 12.517], [-13.752, 2.802, 12.517], [0.0, 0.0, 12.517], [-4.045, 9.528, 12.517], [-1.78, 6.165, 12.517], [-2.265, 3.363, 12.517], [-2.75, 0.56, 12.517], [-6.795, 10.088, 12.517], [-4.53, 6.726, 12.517], [-5.016, 3.923, 12.517], [-5.501, 1.121, 12.517], [-9.546, 10.649, 12.517], [-7.281, 7.286, 12.517], [-7.766, 4.484, 12.517], [-8.251, 1.681, 12.517], [-12.296, 11.209, 12.517], [-10.031, 7.846, 12.517], [-10.516, 5.044, 12.517], [-11.002, 2.242, 12.517], [-15.047, 11.77, 12.517], [-12.782, 8.407, 12.517], [-13.267, 5.605, 12.517], [-14.4, 7.286, 11.094], [-12.62, 1.121, 11.094], [-16.664, 10.649, 11.094], [-2.912, 7.846, 11.094], [-14.885, 4.484, 11.094], [-1.132, 1.681, 11.094], [-5.177, 11.209, 11.094], [-5.663, 8.407, 11.094], [-3.398, 5.044, 11.094], [-3.883, 2.242, 11.094], [-7.928, 11.77, 11.094], [-8.413, 8.967, 11.094], [-6.148, 5.605, 11.094], [-6.634, 2.802, 11.094], [-7.119, 0.0, 11.094], [-11.164, 9.528, 11.094], [-8.898, 6.165, 11.094], [-9.384, 3.363, 11.094], [-9.869, 0.56, 11.094], [-13.914, 10.088, 11.094], [-11.649, 6.726, 11.094], [-12.134, 3.923, 11.094], [-13.267, 5.605, 9.702], [-15.047, 11.77, 9.702], [-15.532, 8.967, 9.702], [-1.78, 6.165, 9.702], [-13.752, 2.802, 9.702], [0.0, 0.0, 9.702], [-4.045, 9.528, 9.702], [-4.53, 6.726, 9.702], [-2.265, 3.363, 9.702], [-2.75, 0.56, 9.702], [-6.795, 10.088, 9.702], [-7.281, 7.286, 9.702], [-5.016, 3.923, 9.702], [-5.501, 1.121, 9.702], [-9.546, 10.649, 9.702], [-10.031, 7.846, 9.702], [-7.766, 4.484, 9.702], [-8.251, 1.681, 9.702], [-12.296, 11.209, 9.702], [-12.782, 8.407, 9.702], [-10.516, 5.044, 9.702], [-11.002, 2.242, 9.702], [-12.134, 3.923, 8.17], [-13.914, 10.088, 8.17], [-14.4, 7.286, 8.17], [-14.885, 4.484, 8.17], [-12.62, 1.121, 8.17], [-16.664, 10.649, 8.17], [-2.912, 7.846, 8.17], [-3.398, 5.044, 8.17], [-1.132, 1.681, 8.17], [-5.177, 11.209, 8.17], [-5.663, 8.407, 8.17], [-6.148, 5.605, 8.17], [-3.883, 2.242, 8.17], [-7.928, 11.77, 8.17], [-8.413, 8.967, 8.17], [-8.898, 6.165, 8.17], [-6.634, 2.802, 8.17], [-7.119, 0.0, 8.17], [-11.164, 9.528, 8.17], [-11.649, 6.726, 8.17], [-9.384, 3.363, 8.17], [-9.869, 0.56, 8.17], [-11.002, 2.242, 7.0], [-12.782, 8.407, 7.0], [-13.267, 5.605, 7.0], [-13.752, 2.802, 7.0], [-15.047, 11.77, 7.0], [-15.532, 8.967, 7.0], [-1.78, 6.165, 7.0], [-2.265, 3.363, 7.0], [0.0, 0.0, 7.0], [-4.045, 9.528, 7.0], [-4.53, 6.726, 7.0], [-5.016, 3.923, 7.0], [-2.75, 0.56, 7.0], [-6.795, 10.088, 7.0], [-7.281, 7.286, 7.0], [-7.766, 4.484, 7.0], [-5.501, 1.121, 7.0], [-9.546, 10.649, 7.0], [-10.031, 7.846, 7.0], [-10.516, 5.044, 7.0], [-8.251, 1.681, 7.0], [-12.296, 11.209, 7.0]]}, "structure_after_dft": {"cell_A": [[-3.559, 12.33, 0.0], [-14.238, 0.0, 0.0], [0.0, 0.0, 26.291]], "symbols": ["As", "As", "As", "As", "As", "As", "As", "As", "As", "As", "As", "As", "As", "As", "As", "As", "As", "As", "As", "As", "As", "As", "As", "As", "As", "As", "As", "As", "As", "As", "As", "As", "Cr", "Cr", "Cr", "Cr", "Cr", "Cr", "Cr", "Cr", "Cr", "Cr", "Cr", "Cr", "Cr", "Cr", "Cr", "Cr", "Cr", "Cr", "Cr", "Cr", "Cr", "Cr", "Cr", "Cr", "Cr", "Cr", "Cr", "Cr", "Cr", "Cr", "Cr", "Cr", "Cr", "Cr", "Cr", "Cr", "Cr", "Cr", "Cr", "Cr", "Cr", "Cr", "Cr", "Cr", "Cr", "Cr", "Cr", "Cr", "Cr", "Cr", "Cr", "Cr", "Cr", "Cr", "Cr", "Cr", "Cr", "Cr", "Cr", "Cr", "Cr", "Cr", "Cr", "Cr", "Cr", "Cr", "Cr", "Cr", "Cr", "Cr", "Cr", "Cr", "Cr", "Cr", "Cr", "Cr", "Cr", "Cr", "Cr", "Cr", "Cr", "Cr", "Cr", "Cr", "Cr", "Cr", "Cr", "Cr", "Cr", "Cr", "Cr", "Cr", "Cr", "Cr", "Cr", "Cr", "Cr", "Cr", "Cr", "Cr", "Cr", "Cr", "Cr", "Cr", "Cr", "Cr", "Cr", "Cr", "Cr", "Cr", "Cr", "Cr", "Cr", "Cr", "Cr", "Cr", "Cr", "Cr", "Cr", "Cr", "Cr", "Cr", "Cr", "Cr", "Cr", "Cr", "Cr", "Cr", "Cr", "Cr", "Cr", "Cr", "Cr", "Cr", "Cr", "Cr", "Cr", "Cr", "Cr", "Cr", "Cr", "Cr", "Cr", "Cr", "Cr", "Cr", "Cr", "Cr", "Cr", "Cr", "Cr", "Cr", "Cr", "Cr"], "positions_A": [[-18.625, 10.741, 17.254], [-16.841, 10.783, 19.159], [-21.959, 12.018, 16.629], [-18.625, 13.944, 19.158], [-22.718, 14.851, 17.404], [-21.169, 17.14, 16.902], [-24.035, 17.822, 16.56], [-22.291, 20.322, 17.469], [-15.064, 10.011, 17.661], [-13.031, 11.34, 18.17], [-16.75, 12.834, 17.873], [-16.411, 14.907, 19.071], [-19.141, 14.047, 16.702], [-18.487, 16.994, 16.838], [-20.0, 19.962, 17.013], [-18.264, 20.259, 18.926], [-11.284, 9.324, 16.672], [-10.056, 11.726, 19.113], [-13.72, 13.034, 16.641], [-11.012, 13.617, 20.205], [-15.647, 16.086, 16.744], [-13.754, 16.639, 18.36], [-16.639, 19.477, 17.325], [-14.824, 20.22, 18.804], [-8.326, 9.011, 16.742], [-6.453, 10.12, 18.405], [-10.584, 12.505, 16.754], [-7.615, 12.28, 19.037], [-11.882, 15.614, 17.234], [-10.197, 15.543, 19.029], [-13.294, 18.837, 17.375], [-10.969, 19.318, 18.071], [0.024, 0.054, 15.477], [-1.74, 6.184, 15.224], [-2.253, 3.408, 15.225], [-2.701, 0.605, 15.138], [-4.067, 9.359, 15.333], [-4.448, 6.709, 15.36], [-4.99, 3.867, 15.291], [-5.475, 1.243, 15.318], [-6.732, 10.18, 15.381], [-7.287, 7.328, 15.351], [-7.835, 4.39, 15.199], [-8.3, 1.672, 15.368], [-9.544, 10.696, 15.393], [-10.023, 7.839, 15.232], [-10.402, 5.023, 15.39], [-11.102, 2.265, 15.164], [-12.294, 11.201, 15.551], [-12.86, 8.33, 15.214], [-13.178, 5.575, 15.397], [-13.827, 2.777, 15.287], [-15.125, 11.546, 15.3], [-15.561, 9.139, 15.306], [-16.674, 10.623, 13.928], [-14.857, 4.484, 13.981], [-1.096, 1.686, 13.903], [-5.165, 11.204, 13.96], [-2.93, 7.853, 13.941], [-3.38, 5.056, 13.951], [-3.876, 2.263, 13.906], [-7.931, 11.775, 13.921], [-5.68, 8.406, 13.984], [-6.138, 5.62, 13.953], [-6.654, 2.808, 13.921], [-7.137, -0.0, 13.998], [-8.411, 8.994, 13.978], [-8.875, 6.158, 13.942], [-9.419, 3.356, 13.925], [-9.881, 0.538, 13.973], [-11.169, 9.533, 13.945], [-11.636, 6.713, 13.951], [-12.129, 3.941, 13.945], [-12.637, 1.103, 13.953], [-13.898, 10.097, 13.945], [-14.415, 7.281, 13.908], [-15.532, 8.967, 12.524], [-13.752, 2.802, 12.524], [0.0, 0.0, 12.524], [-4.045, 9.528, 12.524], [-1.78, 6.165, 12.524], [-2.265, 3.363, 12.524], [-2.75, 0.56, 12.524], [-6.795, 10.088, 12.524], [-4.53, 6.726, 12.524], [-5.016, 3.923, 12.524], [-5.501, 1.121, 12.524], [-9.546, 10.649, 12.524], [-7.281, 7.286, 12.524], [-7.766, 4.484, 12.524], [-8.251, 1.681, 12.524], [-12.296, 11.209, 12.524], [-10.031, 7.846, 12.524], [-10.516, 5.044, 12.524], [-11.002, 2.242, 12.524], [-15.047, 11.77, 12.524], [-12.782, 8.407, 12.524], [-13.267, 5.605, 12.524], [-14.4, 7.286, 11.119], [-12.62, 1.121, 11.119], [-16.664, 10.649, 11.119], [-2.912, 7.846, 11.119], [-14.885, 4.484, 11.119], [-1.132, 1.681, 11.119], [-5.177, 11.209, 11.119], [-5.663, 8.407, 11.119], [-3.398, 5.044, 11.119], [-3.883, 2.242, 11.119], [-7.928, 11.77, 11.119], [-8.413, 8.967, 11.119], [-6.148, 5.605, 11.119], [-6.634, 2.802, 11.119], [-7.119, 0.0, 11.119], [-11.164, 9.528, 11.119], [-8.898, 6.165, 11.119], [-9.384, 3.363, 11.119], [-9.869, 0.56, 11.119], [-13.914, 10.088, 11.119], [-11.649, 6.726, 11.119], [-12.134, 3.923, 11.119], [-13.267, 5.605, 9.73], [-15.047, 11.77, 9.73], [-15.532, 8.967, 9.73], [-1.78, 6.165, 9.73], [-13.752, 2.802, 9.73], [0.0, 0.0, 9.73], [-4.045, 9.528, 9.73], [-4.53, 6.726, 9.73], [-2.265, 3.363, 9.73], [-2.75, 0.56, 9.73], [-6.795, 10.088, 9.73], [-7.281, 7.286, 9.73], [-5.016, 3.923, 9.73], [-5.501, 1.121, 9.73], [-9.546, 10.649, 9.73], [-10.031, 7.846, 9.73], [-7.766, 4.484, 9.73], [-8.251, 1.681, 9.73], [-12.296, 11.209, 9.73], [-12.782, 8.407, 9.73], [-10.516, 5.044, 9.73], [-11.002, 2.242, 9.73], [-12.134, 3.923, 8.262], [-13.914, 10.088, 8.262], [-14.4, 7.286, 8.262], [-14.885, 4.484, 8.262], [-12.62, 1.121, 8.262], [-16.664, 10.649, 8.262], [-2.912, 7.846, 8.262], [-3.398, 5.044, 8.262], [-1.132, 1.681, 8.262], [-5.177, 11.209, 8.262], [-5.663, 8.407, 8.262], [-6.148, 5.605, 8.262], [-3.883, 2.242, 8.262], [-7.928, 11.77, 8.262], [-8.413, 8.967, 8.262], [-8.898, 6.165, 8.262], [-6.634, 2.802, 8.262], [-7.119, 0.0, 8.262], [-11.164, 9.528, 8.262], [-11.649, 6.726, 8.262], [-9.384, 3.363, 8.262], [-9.869, 0.56, 8.262], [-11.002, 2.242, 7.018], [-12.782, 8.407, 7.018], [-13.267, 5.605, 7.018], [-13.752, 2.802, 7.018], [-15.047, 11.77, 7.018], [-15.532, 8.967, 7.018], [-1.78, 6.165, 7.018], [-2.265, 3.363, 7.018], [0.0, 0.0, 7.018], [-4.045, 9.528, 7.018], [-4.53, 6.726, 7.018], [-5.016, 3.923, 7.018], [-2.75, 0.56, 7.018], [-6.795, 10.088, 7.018], [-7.281, 7.286, 7.018], [-7.766, 4.484, 7.018], [-5.501, 1.121, 7.018], [-9.546, 10.649, 7.018], [-10.031, 7.846, 7.018], [-10.516, 5.044, 7.018], [-8.251, 1.681, 7.018], [-12.296, 11.209, 7.018]]}}], "notes_on_the_results": {"notes": ["in the first cell, the atoms of the sheet's lowest plane lie from 1.24 to 2.63 Å over the contact's top plane, and the barriers are means over places that differ by up to 0.54 eV", "in the second cell, the atoms of the sheet's lowest plane lie from 1.25 to 2.56 Å over the contact's top plane, and the barriers are means over places that differ by up to 0.84 eV", "a bond in the sheet has changed by over 10%, so the barriers only say where the free sheet's edges would lie"]}, "run_times": ["starting structure from the learned potential PET-MAD, 2 runs (164 to 186 atoms): 176 to 222 s each on 16 vCPUs (AMD EPYC, Intel Xeon).", "r²SCAN+rVV10 relaxation in our DFT code, 4 runs (164 to 186 atoms): 4,101 to 5,593 s each on 60 vCPUs (AMD EPYC).", "r²SCAN+rVV10 single point in our DFT code, 2 runs (164 to 186 atoms): 295 to 306 s each on 60 vCPUs (AMD EPYC).", "r²SCAN+rVV10 single points on the whole and its two parts in our DFT code, 2 runs (164 to 186 atoms): 452 to 779 s each on 60 vCPUs (AMD EPYC)."]}